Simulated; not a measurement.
{"formula": "RbInH2", "space_group": "Pnma", "property": "relaxed structure and formation energy", "method": {"name": "r²SCAN", "program": "dft", "known_error": "On compounds other than oxides and halides in our tests, it missed measured formation enthalpies by 0.06 eV per atom and volumes by 1.6% on average. Its competing phases and elements may have used any of our builds. Put on one zero, their energies agreed within 0.13 meV per atom in nine of ten, but about one magnetic run in fifty ended in another state."}, "notes": ["A learned potential took the relaxation's first steps, and DFT finished it. No distortion of lower symmetry was looked for, except any that an order of spins or orbitals brings, so the crystal may be unstable against one.", "The hull is built from a list of measured and predicted phases of these elements, in the same method. Most of those were relaxed by a learned potential and then loosely by DFT, which in a few left the potential's cell as it was.", "The formation energy leaves out zero-point energy, which matters with so much hydrogen.", "A label such as H1 counts that element's sites, in the structure's order.", "The formation energy is relative to bcc Rb, tetragonal In and H₂ molecules.", "The gap in r²SCAN is typically 20 to 30% too narrow, by our tests."], "caution": "Some of these results are doubtful; see the notes after them.", "structure": {"cell": {"a": 8.303, "b": 5.101, "c": 8.463}, "sites": [["Rb", "4c", 0.1253, 0.25, 0.1358], ["In", "4c", 0.0593, 0.25, 0.551], ["H", "4c", 0.0838, 0.25, 0.7652], ["H", "4c", 0.274, 0.25, 0.4923]], "relaxed_in": "r²SCAN", "before_relaxation": {"source": "a guess, made by putting other elements into another crystal's structure, and relaxing or resizing it with learned potentials", "space_group": "Pnma", "cell": {"a": 7.786, "b": 4.896, "c": 9.949}, "sites": [["Rb", "4c", 0.1084, 0.25, 0.1689], ["In", "4c", 0.0705, 0.25, 0.5399], ["H", "4c", 0.1133, 0.25, 0.7204], ["H", "4c", 0.2984, 0.25, 0.4875]]}}, "values": {"formation_energy_eV_per_atom": -0.228, "energy_above_hull_meV_per_atom": 12, "cohesive_energy_eV_per_atom": 2.18, "band_gap_eV": 1.7, "gap_is_direct": false, "least_direct_gap_eV": 1.73, "density_g_per_cm3": 3.75, "volume_Å3_per_atom": 22.4, "magnetic_order": "none", "dimensions_of_bonding": 3, "is_polar": false, "nearest_neighbours_Å": {"In–H": 1.82, "Rb–H": 2.95}, "neighbours": {"Rb": "7 H at 2.95 to 3.26 Å", "In": "2 H at 1.82 and 1.85 Å (99° apart) and 2 In at 2.87 Å (In–In–In 126°)", "H1": "1 In at 1.82 Å and 3 Rb (1 at 3.15 and 2 at 3.20 Å)", "H2": "1 In at 1.85 Å and 4 Rb (2 at 2.95, 1 at 3.11 and 1 at 3.26 Å)"}, "shortest_distances_of_other_pairs_Å": {"Rb–In": 3.56}, "lowest_mixture_of_other_formulas": [{"formula": "RbInH", "space_group": "R-3m", "share_of_atoms": 0.75, "formation_energy_eV_per_atom": -0.266, "structure_is_from": "Alexandria"}, {"formula": "H2", "share_of_atoms": 0.25}], "energy_above_that_mixture_meV_per_atom": -29}, "notes_on_the_results": {"notes": ["The crystal's relaxation moved far from the starting structure.", "The crystal lies 12 meV per atom above another structure of this formula, one from OQMD in space group Cmcm. That structure has a formation energy of −0.240 eV per atom and 23.8 Å³ per atom, and is listed with 8 atoms in its primitive cell. On its own mesh of k-points, that structure's gap is 1.2 eV in r²SCAN.", "No moments survive from a start with parallel spins.", "The band gap is indirect, from Γ to a point near k = (0.14, 0, 0.36). At their nearest, the two edges' k-points lie 0.29 Å⁻¹ apart. The least direct gap lies at a point near k = (0.14, 0, 0.27). Here k is in the reciprocal axes of the conventional cell."]}, "run_times": {"relaxation_and_ground_state": ["The learned potential PET-MAD, first guess at the structure, which DFT may not use (16 atoms): 12 s on 4 vCPUs (AMD EPYC).", "r²SCAN single point, 2 runs (16 atoms): 20 s (45 k-points, spin-polarised) and 20 s (128 k-points) on 4 vCPUs (Intel Xeon).", "r²SCAN relaxation (16 atoms, 45 k-points, 11 steps): 15 s on 16 vCPUs (Intel Xeon).", "r²SCAN relaxation (16 atoms, 24 k-points, 2 steps): 13 s on 4 vCPUs (Intel Xeon).", "r²SCAN single point with band energies (16 atoms, 24 k-points, bands at 55 k-points): 9 s on 16 vCPUs (Intel Xeon).", "r²SCAN single point with band energies, 2 runs (16 atoms, 24 k-points): 15 s (bands at 19 k-points) and 16 s (bands at 17 k-points) on 4 vCPUs (Intel Xeon).", "Together these used 13 vCPU-minutes."]}}